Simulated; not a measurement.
{"property": "capture of carriers at a defect's level", "host": "silicon", "formula": "Si", "space_group": "Fd-3m", "defect": "Se on a site of Si next to Te on a site of Si", "symbol": "Se_Si–Te_Si", "level": "(+1/0)", "series": ["Capture at the levels of Se_Si–Te_Si in silicon", "Capture at the (+1/0) level of Se_Si in silicon, alone and with a neighbouring defect", "Capture at the (+1/0) level of Te_Si in silicon, alone and with a neighbouring defect"], "method": "Every value is calculated by DFT, and not measured, in our plane-wave PAW DFT code. Each is under its method's name: the screened hybrid HSE06; DD-r²SCAN, which is r²SCAN with a share of 1/ε∞ = 0.089 of unscreened exact exchange; the middle-range hybrid HISS; or plain r²SCAN, whose gap is too narrow. The cell has 216 sites, on r²SCAN's lattice, with a shifted 2×2×2 k-mesh and smooth cutoffs centred on 300 eV (HSE06 and HISS) and 450 eV (DD-r²SCAN and r²SCAN). Each charge's start came from a search of many sites, shapes and spins in r²SCAN and HSE06, on an earlier build. HSE06 relaxed those starts. To find two states that a downhill path joins, one charge's structure is then given the other charge and relaxed. Each method relaxed both states at those spins, and followed each along the line through the minima, with closed shells kept unpolarised. Lower electronic states were searched for at both minima's structures, and not at the other points. The points take a looser SCF tolerance than the default, which moved a test's energy by under 0.2 meV. Where the carrier leaves its orbital on the defect, the difference of the two curves is extended as a straight line. Levels have Kumagai and Oba's correction (Phys. Rev. B 89, 195205), and count from that method's own band edges. Cross-sections follow Alkauskas, Yan and Van de Walle (Phys. Rev. B 90, 075202), on each method's anharmonic curves. All take HSE06's electron–phonon coupling with the bands within 26 meV of the edge, uncorrected for the cell's charge, and a point charge's Sommerfeld factor at HSE06's harmonic mean mass. That analysis is by our own code. There is no spin–orbit coupling, dispersion term, vibrational entropy or narrowing of the gap by vibrations.", "lab_check": {"result": "This kind missed most of the marks that were set before it was compared with measurements. Only its levels passed. The figures are HSE06's, mostly for Si, Ge and GaN, and no gate oxide or silicon nitride was checked.", "levels": "Passed in HSE06 and DD-r²SCAN, and missed in the other two. 55 of 57 were found, and missed by 0.13 eV on average (10% of the gap), and by up to 0.67. DD-r²SCAN's missed by 0.13, HISS's by 0.18 and r²SCAN's by 0.28. Differences within a host missed by 0.14 eV, which is 90% of their mean size, though those over 0.2 eV had the right sign in 93% of pairs. The only three in oxides (Ga₂O₃ and ZnO) were all about 0.4 eV too shallow (34 to 71% of their depth). HSE06's gaps of GaN and AlN are 8% too narrow, and the other hybrids' 5 to 16% too wide. Oxides' gaps may be further off.", "relaxation_energies": "Missed. 20 were too large by 0.17 eV on average (53% of the measured mean), as an offset and not a factor, and the other hybrids' were larger still. In GaN about 0.07 eV of that comes from how the measured ones are defined. Changes within a host were good to 28%, and those over 0.1 eV had the right sign in 96% of pairs. Ten phonon energies were 37% too low, largely as they leave out the ions beyond the cell.", "light": "Missed. All 16 energies were too low, by 0.45 eV on average (17%; DD-r²SCAN's missed by 12% and HISS's by 11%) and by up to 1.3 in ZnO, though changes over 0.2 eV within a host all had the right sign. Ten widths in GaN were within 11% on average, but their order was unreliable.", "cross_sections": "Missed badly. 30 of 44 got a value. The 16 that release under three times their relaxation energy were off by a median factor of 10, and by up to 10⁵. The other 14 were off by a median factor of about 6,000, and by up to 10¹⁰ or more, nearly all too low, as were all 7 at attractive centres.", "barriers": "Missed. The cross-sections' own had a value for only 11, which missed by 0.02 eV on average, or as much as their size. Of the 16 classical barriers on the curves, 8 were under 0.1 eV, and the rest were 0.12 to 2.3 eV. So a high barrier or a small cross-section here doesn't show that the real capture is slow."}, "known_error": "A random sample, of 69 levels of 25 defects, was repeated in HSE06 in a cell about twice as large, at one k-point. In gaps over 2 eV the levels moved by 0.3% of the gap on average, the relaxation energies by 1.5% of their mean and the barriers by 5% of theirs. In narrower gaps those were 1.3%, 7% and 27%, the last mostly in a few cases. Cross-sections typically moved under twofold, but at worst by over 10⁵ (in Ge). By the later, fuller set of those repeats, about one in nine distances between the minima, and one in seven Huang–Rhys factors, moved by 10% or more. Searching 26 crossings in all coordinates changed their barriers by about 20% of their mean, and lowered 5 by over 0.1 eV. In a small cell, VASP's HSE06 repeated 172 sums of the two relaxation energies to 0.3% of their mean in the wider gaps, and to 0.5% in the narrower. In one more it ended in another electronic state, and was 55% higher. A barrier that rests on an extended curve is rough. Searching 61 defects again, with three times the random moves, found a lower state at 7 of their 183 stable charges (4%).", "definitions": "Q is the mass-weighted distance along the straight line from the higher charge's minimum (x = 0) to the lower's (x = 1). A charge's relaxation energy is its energy at the other's structure above its own minimum. Its phonon energy is from the cell's curvature along Q about that minimum, and its Huang–Rhys factor counts the phonons in its relaxation. A barrier on the curves is the least classical energy at which the two states meet, with the carrier at its band's edge. Tunnelling or a crossing off the line can make a real activation energy far lower, and a repulsive centre's field adds to it. Marcus's is (released − λ)²/4λ, for the mean relaxation energy λ, where the two are within twofold. A capture is inverted if it releases more than the final charge's relaxation energy. Light's energies are vertical ones, between the level and that band's edge. They're given where they lie in the gap and both charges keep the carrier on the defect, and don't show that it glows. A width is at half height, for a Gaussian. It takes one vibration along the line for all those in the cell, and so is narrower than they would give wherever soft and stiff ones both take part. A cross-section is for direct capture by many phonons alone, into one final structure, and is the coefficient over √(3kT/m), with the density-of-states mass. It leaves out capture through excited or hydrogen-like states, other vibrations, Auger capture and light, so a real one can be far larger. The carrier is taken to be in its band, though many oxides trap holes by themselves. A host's atom between the sites, with an empty site beside it, has sometimes just swung aside by about 1 Å, with its bonds whole. A small v is a vacancy.", "notes_with_values_in_HSE06_unless_they_name_another_method": ["Some of these results are doubtful; see the notes after them."], "band_gap_eV": {"HSE06": 1.14, "DD-r²SCAN": 1.15, "HISS": 1.42, "r²SCAN": 0.77}, "level_above_valence_band_eV": {"HSE06": 1.05, "DD-r²SCAN": 1.0, "HISS": 1.33, "r²SCAN": 0.7}, "distance_between_the_minima_u½Å": {"HSE06": 0.68, "DD-r²SCAN": 0.69, "HISS": 0.61, "r²SCAN": 0.7}, "longest_move_of_an_atom_Å": {"HSE06": 0.05, "DD-r²SCAN": 0.05, "HISS": 0.04, "r²SCAN": 0.05}, "states": [{"charge": 1, "net_spin_μB": 1, "structure_in_HSE06": "One Se lies 0.89 Å from a 4-fold site of Si, with 3 Si at 2.42 Å. One Te lies on a 4-fold site of Si, with 3 Si at 2.56 Å and 1 Se at 3.28 Å. Those two atoms are 3.28 Å apart.", "relaxation_energy_eV": {"HSE06": 0.01, "DD-r²SCAN": 0.01, "HISS": 0.01, "r²SCAN": 0.01}, "phonon_energy_meV": {"HSE06": 16, "DD-r²SCAN": 16, "HISS": 17, "r²SCAN": 14}, "Huang_Rhys_factor": {"HSE06": 0.88, "DD-r²SCAN": 0.91, "HISS": 0.74, "r²SCAN": 0.82}}, {"charge": 0, "net_spin_μB": 0, "structure_in_HSE06": "One Se lies 0.84 Å from a 4-fold site of Si, with 3 Si at 2.43 Å. One Te lies on a 4-fold site of Si, with 3 Si at 2.56 Å and 1 Se at 3.25 Å. Those two atoms are 3.25 Å apart.", "relaxation_energy_eV": {"HSE06": 0.01, "DD-r²SCAN": 0.01, "HISS": 0.01, "r²SCAN": 0.01}, "phonon_energy_meV": {"HSE06": 16, "DD-r²SCAN": 15, "HISS": 16, "r²SCAN": 14}, "Huang_Rhys_factor": {"HSE06": 0.85, "DD-r²SCAN": 0.89, "HISS": 0.72, "r²SCAN": 0.81}}], "electron_capture": {"reaction": "Se_Si–Te_Si(+1) + e⁻ → Se_Si–Te_Si(0)", "centre": "attractive", "energy_released_eV": {"HSE06": 0.09, "DD-r²SCAN": 0.14, "HISS": 0.09, "r²SCAN": 0.07}, "barrier_rests_on_an_extended_curve_in": "HSE06, DD-r²SCAN and HISS", "barrier_on_the_curves_eV": {"HSE06": 0.18, "DD-r²SCAN": "0.3 to 0.5, by where the extension begins", "HISS": 0.18, "r²SCAN": 0.13}, "Marcus's_barrier_eV": {"HSE06": 0.11, "DD-r²SCAN": 0.3, "HISS": 0.12, "r²SCAN": 0.09}, "emitted_light_eV": {"HSE06": 0.08, "DD-r²SCAN": 0.13, "HISS": 0.08, "r²SCAN": 0.06}, "its_width_at_0_K_eV": {"HSE06": 0.03, "DD-r²SCAN": 0.03, "HISS": 0.03, "r²SCAN": 0.03}, "absorbed_light_that_frees_the_carrier_eV": {"HSE06": 0.11, "DD-r²SCAN": 0.16, "HISS": 0.1, "r²SCAN": 0.09}, "doubts_on_the_cross_section": "In HSE06 the capture releases over three times its relaxation energy, where one vibration gives far too little, and other routes usually take over. An attractive centre often captures much faster through its hydrogen-like states.", "direct_multiphonon_cross_section_at_300_K_cm²": {"HSE06": 4.3e-15, "HISS": 4.4e-15, "r²SCAN": 1e-14}, "its_range_among_the_hybrids_in_decades": 0.0, "in_HSE06": {"coupling_eV_per_u½Å": 0.018, "coupling_taken_at": "Se_Si–Te_Si(+1)", "Sommerfeld_factor_at_300_K": 7.4, "coefficient_at_300_K_cm³_per_s": 9e-08, "cross_section_cm²": {"150 K": 2.1e-15, "450 K": 6.9e-15}, "its_activation_energy_near_300_K_eV": 0.03}}, "hole_capture": {"reaction": "Se_Si–Te_Si(0) + h⁺ → Se_Si–Te_Si(+1)", "centre": "neutral", "energy_released_eV": {"HSE06": 1.05, "DD-r²SCAN": 1.0, "HISS": 1.33, "r²SCAN": 0.7}, "barrier_rests_on_an_extended_curve_in": "HSE06, DD-r²SCAN, HISS and r²SCAN", "barrier_on_the_curves_eV": {"HSE06": "over 2.5", "DD-r²SCAN": "over 2.5", "HISS": "over 2.5", "r²SCAN": "over 2.5"}, "Marcus's_barrier_eV": {"HSE06": "over 2.5", "DD-r²SCAN": "over 2.5", "HISS": "over 2.5", "r²SCAN": "over 2.5"}, "emitted_light_eV": {"HSE06": 1.03, "DD-r²SCAN": 0.99, "HISS": 1.32, "r²SCAN": 0.69}, "its_width_at_0_K_eV": {"HSE06": 0.04, "DD-r²SCAN": 0.04, "HISS": 0.03, "r²SCAN": 0.03}, "absorbed_light_that_frees_the_carrier_eV": {"HSE06": 1.06, "DD-r²SCAN": 1.02, "HISS": 1.34, "r²SCAN": 0.71}, "doubts_on_the_cross_section": "In HSE06 the capture releases over three times its relaxation energy, where one vibration gives far too little, and other routes usually take over.", "direct_multiphonon_cross_section_at_300_K_cm²": {"HSE06": "under 1e-24", "DD-r²SCAN": "under 1e-24", "HISS": "under 1e-24", "r²SCAN": "under 1e-24"}, "in_HSE06": {"coupling_eV_per_u½Å": 0.0025, "coupling_taken_at": "Se_Si–Te_Si(+1)", "Sommerfeld_factor_at_300_K": 1.0}}, "agreement_between_methods": {"the_level_lies": {"in the gap's upper half": "HSE06, DD-r²SCAN, HISS and r²SCAN"}, "the_lower_barrier_on_the_curves_is": {"the electron's": "HSE06, HISS and r²SCAN"}, "the_electron's_capture_is": {"inverted": "HSE06, DD-r²SCAN, HISS and r²SCAN"}, "the_hole's_capture_is": {"inverted": "HSE06, DD-r²SCAN, HISS and r²SCAN"}, "range_of_λ_among_the_hybrids_as_percent_of_its_mean": 16}, "atoms_in_HSE06": {"orbital_that_takes_the_carrier": "By Löwdin's projections at x = 0.5 and one k-point, which can make like atoms differ, it has 10% on Si3 (mostly p), 10% on Si1 (mostly p), 8% on Si2 (mostly p) and 6% on Se1 (mostly s), and 24% on the half of the atoms that is furthest from the defect.", "bonds_and_near_distances_that_change_most_Å_from_+1_to_0": ["Si2–Se1 2.420 → 2.433", "Si3–Se1 2.421 → 2.433", "Si1–Se1 2.420 → 2.432", "Si9–Si2 2.338 → 2.329", "Si3–Si7 2.338 → 2.329", "Si1–Si8 2.338 → 2.330"], "columns": "atom | place at x = 0, in Å from the defect's middle | move to x = 1, in Å | moments at x = 0 and 1, in μB", "nearest_atoms": ["Se1 | -0.95 -0.94 0.95 | 0.03 0.03 -0.03 | 0.05 0.00", "Te1 | 0.95 0.94 -0.95 | 0.02 0.02 -0.02 | 0.01 0.00", "Si1 | -1.95 -1.95 -1.02 | 0.00 0.00 -0.01 | 0.09 0.00", "Si2 | 1.02 -1.95 1.95 | 0.01 0.00 0.00 | 0.09 0.00", "Si3 | -1.95 1.02 1.95 | 0.00 0.01 0.00 | 0.09 0.00", "Si4 | 2.44 2.44 0.51 | 0.00 0.00 0.01 | 0.01 0.00", "Si5 | 2.44 -0.51 -2.44 | 0.00 -0.01 0.00 | 0.01 0.00", "Si6 | -0.51 2.44 -2.44 | -0.01 0.00 0.00 | 0.01 0.00", "Si7 | -3.16 2.29 0.41 | 0.00 0.00 0.01 | 0.02 0.00", "Si8 | -0.41 -3.16 -2.29 | -0.01 0.00 0.00 | 0.02 0.00", "Si9 | 2.29 -3.16 0.41 | 0.00 0.00 0.01 | 0.02 0.00"]}, "curves_in_HSE06": {"columns": "x | Q in u½Å | the cell's energy in eV above its own minimum, of Se_Si–Te_Si(+1) | of Se_Si–Te_Si(0). Brackets mark a point that the curve leaves out, as one charge's electrons are changing their state there or before it, and a dash one that wasn't obtained.", "points": ["-14.24 | -9.65 | 2.662 | –", "-10.29 | -6.98 | 1.374 | (1.503)", "-6.63 | -4.49 | 0.591 | (0.721)", "-3.16 | -2.14 | 0.137 | 0.222", "0.00 | 0.00 | 0.000 | 0.013", "0.25 | 0.17 | 0.001 | 0.007", "0.50 | 0.34 | 0.003 | 0.003", "0.75 | 0.51 | 0.008 | 0.001", "1.00 | 0.68 | 0.014 | 0.000", "4.23 | 2.87 | 0.254 | 0.145", "7.53 | 5.11 | (0.804) | 0.609", "10.82 | 7.34 | (1.649) | 1.402", "14.32 | 9.71 | (2.844) | 2.595"]}, "host_crystal": {"primitive_cell_Å": ["0.0000 2.7221 -2.7221", "-2.7221 -2.7221 0.0000", "0.0000 2.7221 2.7221"], "supercell_matrix": [[-3, -6, -3], [-3, 0, 3], [-3, 0, -3]], "nearest_image_Å": 16.3, "means_over_directions_in_HSE06": {"optical_permittivity": 11.22, "static_permittivity": 11.2}, "masses_of_one_band_and_valley_in_HSE06": {"electron": {"density_of_states": 0.32, "harmonic_mean": 0.26}, "hole": {"density_of_states": 0.57, "harmonic_mean": 0.22}}}, "notes_on_the_results": {"notes_with_values_in_HSE06_unless_they_name_another_method": ["In HSE06, DD-r²SCAN, HISS and r²SCAN the carrier's orbital reaches across much of the cell, so its values may depend on the cell's size."]}, "run_times": ["HSE06 relaxation and search for lower electronic states in our DFT code, 3 runs (216 atoms): 32 to 39 s each on one H100.", "HSE06 in our DFT code: both charges' relaxations, the points of both curves, and the searches for lower electronic states (216 atoms): 335 s on one H100.", "HSE06 relaxation of the perfect supercell, and band edges in the primitive cell, in our DFT code (216 atoms): 23 s on one H200.", "HSE06 electron–phonon couplings with the band edges in our DFT code (216 atoms): 256 s on one H100.", "DD-r²SCAN in our DFT code: both charges' relaxations, the points of both curves, and the searches for lower electronic states (216 atoms): 755 s on one H100.", "DD-r²SCAN relaxation of the perfect supercell, and band edges in the primitive cell, in our DFT code (216 atoms): 22 s on one H200.", "HISS in our DFT code: both charges' relaxations, the points of both curves, and the searches for lower electronic states (216 atoms): 338 s on one H100.", "HISS relaxation of the perfect supercell, and band edges in the primitive cell, in our DFT code (216 atoms): 29 s on one H100.", "r²SCAN in our DFT code: both charges' relaxations, the points of both curves, and the searches for lower electronic states (216 atoms): 4,076 s on 32 vCPUs (AMD EPYC 9755).", "r²SCAN relaxation of the perfect supercell, and band edges in the primitive cell, in our DFT code (216 atoms): 46 s on 32 vCPUs (AMD EPYC)."]}